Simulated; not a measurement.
{"formula": "Mg4PdAu3", "space_group": "R-3m", "property": "optical response and colour of a metal", "method": {"name": "r²SCAN", "program": "dft", "known_error": "In our tests on 21 metals, its reflectance near 633 nm missed the measured one by 4 percentage points in the median, but by 19 to 28 in copper, TiN and AuAl₂, and in an earlier test by 38 in VN."}, "notes": ["The spectrum is that of independent particles, without local fields or spin–orbit coupling. The free electrons' damping isn't calculated, but taken as 0.1 eV. The transitions between bands are smeared by 0.1 eV, and their lifetimes, which would smooth peaks and dips, are left out.", "A reflectance is a flat surface's at normal incidence, and the colour is that of its mirror reflection in daylight. They and ε are means over polarisations. The film is free-standing and has that mean ε, and the sunlight is AM1.5G. The sphere is far smaller than the wavelength, and a value for a range is a mean over photon energy. The dip is the lowest clear local minimum from 390 to 750 nm, and its place is only rough.", "r²SCAN puts the filled d bands of Au too high, so any transitions from them begin too low, in a true metal by some tenths of an eV.", "The lowest plasmon is taken as the first energy at which ε₁ rises through zero with an ε₂ under 2, or under 5 if that zero is sharp. The strongest peak of energy loss can lie far higher. Over 8 eV ε₁ often grazes zero, so the plasmon can be many eV wide, and another zero could have counted. Its energy hasn't been tested against measurement."], "structure": {"cell": {"a": 4.578, "c": 22.526}, "sites": [["Mg", "6c", 0, 0, 0.1241], ["Mg", "6c", 0, 0, 0.3745], ["Pd", "3a", 0, 0, 0], ["Au", "3b", 0, 0, 0.5], ["Au", "6c", 0, 0, 0.2526]], "relaxed_in": "r²SCAN", "starting_structure": "a calculated one from the Alexandria database"}, "values": {"unscreened_plasma_energy_of_free_electrons_eV": 7.46, "least_unscreened_plasma_energy_over_polarisations_eV": 6.73, "polarisation_of_plasmon_and_onset": "across c", "lowest_plasmon_eV": 13.37, "interband_onset_eV": null, "reflectance_percent": {"450 nm": 80, "550 nm": 85, "633 nm": 82, "650 nm": 81}, "permittivity_at_633_nm": {"ε1": -25, "ε2": 16}, "dip_in_reflectance": {"wavelength_nm": 690, "reflectance_percent": 80}, "interband_ε2": {"0.5 eV": 94, "0.75 eV": 30, "1 eV": 25, "1.25 eV": 26, "1.5 eV": 23, "2 eV": 13, "3 eV": 4.1, "5 eV": 2.5}, "plasmonic_quality_−ε1/ε2_at_633_nm": 1.6, "colour_CIELAB": {"L*": 93, "a*": -2, "b*": 3, "C*": 4}, "sunlight_absorbed_by_an_opaque_piece_percent": 17, "daylight_through_a_10_nm_film_percent": 27, "width_of_hyperbolic_range_eV": 0.0, "absorption_of_a_small_sphere_in_water_um2_per_um3": {"400 to 700 nm": 13, "700 to 1350 nm": 2.3}, "mean_interband_ε2_from_800_to_2500_nm": 32}, "ground_state": {"method": "r²SCAN", "program": "dft", "energy_above_hull_meV_per_atom": 0, "magnetic_order": "none"}, "notes_on_the_results": {"notes": ["The free electrons' plasma energy is 7.46 eV (7.8 across c and 6.7 along c). The plasmon is given for light polarised across c, where the crystal conducts best. That polarisation's ε₁ first rises through zero at 5.39 eV, but with an ε₂ of 3.2 that is too damped to count as a plasmon. With such a loss a zero counts only if its width is under a fifth of its energy, and this one's width is more than that energy. The lowest zero that is sharp, or has little loss, is the plasmon at 13.37 eV.", "Up to 8 eV, the mean ε₂ of the transitions between bands has a local peak of 4.0 at 5.8 eV. For light polarised across c, the ε₂ of the transitions between bands is already over 1 at 0.3 eV, the lowest energy that is looked at, so no onset is given. A clear window, in which it stays under 1 just above the plasmon, is looked for only where the plasmon lies under 5 eV.", "Between 0.5 and 5 eV, a small sphere of it in water absorbs with its most prominent peak at 4.12 eV, where its cross-section for each volume is 167 μm² per μm³ and ε is −3.3 + 2.6i. The sphere's plasmon needs ε₁ near −3.5 and a small ε₂.", "From 5.40 eV to 5.70 eV, ε₁ is negative for one polarisation and positive for another, and that is the widest of several such stretches. But to count as hyperbolic it has to be larger in size than ε₂ in both, and no such range is 0.05 eV wide. Within that stretch it comes nearest at 5.64 eV, where ε is 0.10 + 3.6i across c and −0.10 + 3.5i along c."]}, "run_times": {"this_property": ["r²SCAN single point with independent-particle optics (8 atoms, 500 k-points, 105 bands, k·p interpolation between the k-points): 71 s on 4 vCPUs (AMD EPYC)."]}}